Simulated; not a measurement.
{"formula": "Ba3Gd4O9", "space_group": "R3", "property": "surface energy and band edges", "of": {"face": "(1 0 -1 4)", "terminations": ["O, with Ba at 0.09 Å beneath it as cut", "Gd, with O at 0.27 Å beneath it as cut"]}, "method": {"name": "r²SCAN on a slab, with HSE06 for the band edges that are marked so", "program": "dft", "known_error": "We haven't tested such a face's values against measurement."}, "notes": ["The slab was started in the crystal's magnetic order, and no other was tried at the face.", "The moments are sizes, for each element's outermost atoms, however deep those lie. Each is within a sphere whose radius is about 0.4 of its atom's shortest bond, so a change in that bond at the face changes the value by that alone.", "The slab's two sides differ, so its energy and stress are their means, and any pair of numbers is in the order of the terminations.", "The slab's atoms weren't shaken in DFT, so any distortion that orders the orbitals at the face may have been missed. In our tests with a U on six faces whose ions have a choice of orbitals, shaking lowered two surface energies, by 12 and 23%.", "The slab is bare and stoichiometric. A learned potential (PET-OMat, with Tb for Gd) chose its cut and starting positions, from which r²SCAN relaxed it, with its middle held. A reconstruction may have been missed.", "The remaining notes are on the crystal's structure and ground state.", "The gap in r²SCAN is typically 20 to 30% too narrow, by our tests.", "r²SCAN can choose the wrong magnetic order, or give one to a crystal that really has none."], "caution": "Some of these results are doubtful; see the notes after them.", "values": {"mean_surface_energy_J_per_m2": 1.05, "ionisation_energy_eV": null, "electron_affinity_eV": null, "mean_tensile_surface_stress_averaged_over_directions_N_per_m": 0.5, "outer_atoms_move_out_from_slab_middle_A": [{"O": -0.03}, {"Gd": -0.04}], "moment_within_spheres_of_topmost_atoms_μB": [{"Gd": 6.78}, {"Gd": 6.73}], "their_moment_within_spheres_in_the_crystal_μB": [{"Gd": 6.83}, {"Gd": 6.83}]}, "structure": {"cell": {"a": 6.165, "c": 25.827}, "sites": [["Ba", "3a", 0, 0, 0], ["Ba", "3a", 0, 0, 0.1676], ["Ba", "3a", 0, 0, 0.5784], ["Gd", "3a", 0, 0, 0.3024], ["Gd", "3a", 0, 0, 0.4282], ["Gd", "3a", 0, 0, 0.7397], ["Gd", "3a", 0, 0, 0.8661], ["O", "9b", 0.0151, 0.4304, 0.0289], ["O", "9b", 0.0939, 0.759, 0.9174], ["O", "9b", 0.1023, 0.3449, 0.4747]], "relaxed_in": "r²SCAN", "starting_structure": "a calculated one from the Open Quantum Materials Database", "slab": {"atoms": 80, "thickness_A": 20.6, "surface_cell": {"a": 6.17, "b": 11.17, "gamma": 90.0}}}, "ground_state": {"method": "r²SCAN", "program": "dft", "energy_above_hull_meV_per_atom": 33, "magnetic_order": "ferrimagnetic", "kind_of_order_is_decided_in_this_method": false}, "notes_on_the_results": {"notes": ["Once relaxed, the slab seems to have an electric field inside, which tilts its levels from one face to the other. So its levels are unreliable, and aren't given as values.", "Relaxing moves O atoms by up to 1.2 Å, so the values are of a face that has rearranged, and may no longer end as it was cut.", "The cut breaks 10.2 Gd–O (2.27 to 2.50 Å) and 5.8 Ba–O (2.63 to 2.82 Å) bonds per nm², besides 7.3 Ba–O (3.54 to 3.64 Å) contacts, for the two new faces together.", "Another cut of this face, which the learned potential puts about as low or lower, wasn't calculated to the end or failed a check.", "The remaining notes are on the crystal's structure and ground state.", "The magnetic order is undecided, since the lowest states are too close to rank with confidence. Its opposed Gd moments are equal, as in an antiferromagnet, and it counts as ferrimagnetic only because no symmetry relates their sites."]}, "run_times": {"this_property": ["The learned potential PET-OMat, first guess at the structure, which DFT may not use (16 atoms): 13 s on 4 vCPUs (AMD EPYC).", "The learned potential PET-OMat, screening and relaxations of candidate slabs, 4 runs (at most 96 atoms): from 70 s (1 face) to 5.0 min (14 faces) on 16 vCPUs, summing to 10 min.", "r²SCAN single point, 16 runs (spin-polarised): from 39 s (48 atoms, 4 k-points, cell with vacuum) to 17 min (64 atoms, 30 k-points, cell with vacuum) on 16 vCPUs (Intel Xeon), summing to 83 min.", "r²SCAN single point, 3 runs (16 atoms, spin-polarised): from 77 s (48 k-points) to 1.7 min (60 k-points) on 4 vCPUs (Intel Xeon), summing to 4.6 min.", "r²SCAN single point, 4 runs (spin-polarised, cell with vacuum): from 13 min (80 atoms, 45 k-points) to 29 min (96 atoms, 30 k-points) on 32 vCPUs (Intel Xeon), summing to 73 min.", "r²SCAN single point, unfinished (48 atoms, 16 k-points, spin-polarised, cell with vacuum): 5.0 h on 16 vCPUs (Intel Xeon).", "r²SCAN relaxation in a fixed cell, 7 runs (spin-polarised, cell with vacuum): from 2.0 min (48 atoms, 6 k-points, 9 steps) to 15 min (96 atoms, 12 k-points, 7 steps) on 16 vCPUs (Intel Xeon), summing to 43 min.", "HSE06 single point with band energies (16 atoms, 25 k-points, bands at 3 k-points, spin-polarised): 91 s on 16 vCPUs (Intel Xeon).", "r²SCAN single point with band energies, 2 runs (16 atoms, bands at 1 k-point, spin-polarised): 27 s (25 k-points) and 29 s (32 k-points) on 4 vCPUs (Intel Xeon).", "r²SCAN single point with band energies, 2 runs (80 atoms, 8 k-points, bands at 17 k-points, spin-polarised, cell with vacuum): 7.8 to 8.9 min each on 16 vCPUs (Intel Xeon).", "HSE06 single point, 2 runs (spin-polarised, cell with vacuum): 3.6 min (48 atoms, 4 k-points) and 28 min (64 atoms, 6 k-points) on 16 vCPUs (Intel Xeon).", "Together these used 169 vCPU-hours.", "These runs were for 7 cuts of its faces together."]}}